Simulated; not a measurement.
{"formula": "Na2TiO3", "space_group": "C2/c", "property": "Seebeck coefficient against doping and temperature", "of": {"carriers": "electrons"}, "method": {"name": "Boltzmann equation at a constant relaxation time, on HSE06's bands with spin–orbit coupling, as our own script fitted them to its levels and r²SCAN's", "program": "The DFT code and BoltzTraP2 26.3.1", "known_error": "In our only tests with gaps over 1 eV in r²SCAN, on three oxides and TiCoSb, whose gaps reach 2.2 eV, it fell short of all 14 measured coefficients, typically by a third."}, "notes": ["BoltzTraP2 interpolated the bands from 184 k-points that symmetry leaves distinct, and misses further points near the edges by about 1 meV.", "Each mass is that of one parabolic band with as many electrons and the same conductivity or Seebeck coefficient.", "The values without an axis are for grains of all orientations side by side. In so low a symmetry the axes are the conductivity's principal ones, which are found anew at each doping and temperature.", "While one sign of carrier conducts, the coefficient depends on how the relaxation time changes with energy, and not on its length. The second set of values has scattering in proportion to the density of states, which in doped crystals missed measurements by more, nearly always falling short, and sometimes had the wrong sign.", "The highest power factor is sought among the dopings of 10¹⁷ to 10²¹ per cm³ that give the coefficient the carriers' own sign, and leave the Fermi level within 0.5 eV of the gap.", "Doping only moves the Fermi level in the static crystal's bands, which is crude at 10²¹ per cm³. Phonon drag and polarons are left out, and whether the crystal can be so doped or so heated isn't calculated.", "The remaining notes are on the crystal's structure and ground state.", "In a wide-gap oxide of Ti, V, Nb, Ta, Mo or W, the gap in r²SCAN is typically 0 to 15% below the measured edge of absorption, by our tests."], "structure": {"cell": {"a": 9.891, "b": 6.445, "c": 5.531, "beta": 115.64}, "sites": [["Na", "8f", 0.1651, 0.0828, 0.0637], ["Ti", "4e", 0, 0.4161, 0.25], ["O", "4e", 0, 0.1415, 0.25], ["O", "8f", 0.1364, 0.4483, 0.065]], "relaxed_in": "r²SCAN", "starting_structure": "a calculated one from the Materials Cloud three-dimensional crystals database, as copied in the data set Massive Atomic Diversity"}, "values": {"net_doping_per_cm3": [1e+18, 1e+19, 1e+20, 1e+21], "seebeck_coefficient_microvolt_per_K": {"300 K": [-638, -440, -247, -90], "600 K": [-732, -534, -337, -153], "900 K": [-778, -579, -382, -188]}, "seebeck_coefficient_with_scattering_by_density_of_states_microvolt_per_K": {"300 K": [-575, -378, -186, -25], "600 K": [-667, -469, -272, -90], "900 K": [-725, -526, -329, -140]}, "seebeck_coefficient_by_axis_microvolt_per_K": {"best conducting": {"300 K": [-640, -442, -249, -96], "600 K": [-743, -544, -348, -167], "900 K": [-793, -595, -397, -205]}, "second": {"300 K": [-642, -444, -251, -90], "600 K": [-729, -530, -333, -145], "900 K": [-767, -569, -371, -174]}, "third": {"300 K": [-632, -434, -240, -77], "600 K": [-714, -515, -318, -128], "900 K": [-752, -554, -356, -158]}}, "conductivity_over_relaxation_time_1e18_per_ohm_m_s": {"300 K": [0.013, 0.13, 1.2, 9.3], "600 K": [0.0084, 0.084, 0.82, 6.7], "900 K": [0.0059, 0.058, 0.58, 5.0]}, "conductivity_over_relaxation_time_by_axis_1e18_per_ohm_m_s": {"best conducting": {"300 K": [0.018, 0.18, 1.8, 14], "600 K": [0.012, 0.12, 1.2, 10], "900 K": [0.0093, 0.093, 0.92, 8.2]}, "second": {"300 K": [0.01, 0.1, 0.99, 7.7], "600 K": [0.0067, 0.067, 0.66, 5.4], "900 K": [0.0045, 0.045, 0.45, 3.8]}, "third": {"300 K": [0.01, 0.099, 0.96, 6.7], "600 K": [0.0059, 0.059, 0.57, 4.4], "900 K": [0.0037, 0.037, 0.36, 3.0]}}, "fermi_level_above_the_conduction_band_bottom_eV": {"300 K": [-0.13, -0.07, 0.0, 0.09], "600 K": [-0.33, -0.21, -0.09, 0.05], "900 K": [-0.55, -0.37, -0.19, 0.0]}, "conductivity_mass_in_electron_masses": {"300 K": [2.2, 2.2, 2.3, 3.0], "600 K": [3.4, 3.4, 3.4, 4.2], "900 K": [4.8, 4.8, 4.9, 5.6]}, "seebeck_mass_in_electron_masses": {"300 K": [3.1, 3.1, 3.1, 3.2], "600 K": [3.2, 3.2, 3.2, 3.1], "900 K": [3.0, 3.0, 3.0, 2.9]}, "highest_power_factor_over_relaxation_time_1e10_W_per_m_K2_s": {"300 K": 9.3, "600 K": 16, "900 K": 18}, "doping_at_that_power_factor_per_cm3": {"300 K": 3e+20, "600 K": 7e+20, "900 K": 1e+21}, "seebeck_coefficient_at_that_power_factor_microvolt_per_K": {"300 K": -157, "600 K": -178, "900 K": -191}, "gap_of_these_bands_eV": 5.4}, "ground_state": {"method": "r²SCAN", "program": "dft", "energy_above_hull_meV_per_atom": 0, "magnetic_order": "none"}, "notes_on_the_results": {"notes": ["The bands are r²SCAN's, corrected by a fit to HSE06's own levels at 46 k-points. Near the edges the fit misses a point that is left out of it by about 6 meV, on average.", "The bands have a gap of 5.40 eV, against a gap of 4.15 eV in r²SCAN with spin–orbit coupling.", "Within 0.3 eV of their bottom, the conduction bands have minima at a point near k = (0.44, 0, −0.24) (2 valleys). Here k is in the reciprocal axes of the conventional cell. Valleys with a barrier of under 15 meV between them count as one."]}, "run_times": {"this_property": ["r²SCAN+SOC single point with band energies, 5 runs (12 atoms, 60 k-points): from 7 s (bands at 10 k-points) to 19 s (bands at 76 k-points) on 16 vCPUs (AMD EPYC), summing to 67 s.", "Gaussian-process model of a hybrid's correction to the bands, 3 runs: 1 to 2 s each on 4 vCPUs (Intel Xeon), summing to 5 s.", "HSE06+SOC single point with band energies, 2 runs (12 atoms, 3×3×3 k-mesh, light settings): 58 s (bands at 16 k-points) and 59 s (bands at 20 k-points) on 16 vCPUs (AMD EPYC).", "BoltzTraP2, band interpolation and Boltzmann transport (12 atoms, 12 bands, 184 irreducible k-points): 6 s on 4 vCPUs (Intel Xeon).", "BoltzTraP2, band interpolation and search for valleys (12 atoms, 12 bands, 184 irreducible k-points): 2 s on 4 vCPUs (Intel Xeon).", "Together these used 50 vCPU-minutes."]}}